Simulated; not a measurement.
{"formula": "HgGeF5", "space_group": "P-1", "property": "relaxed structure and formation energy", "method": {"name": "r²SCAN+rVV10", "program": "dft", "known_error": "On layered crystals in our tests, it missed measured formation enthalpies by 0.08 eV per atom and volumes by 1.9% on average; but in 131 F-rich crystals, r²SCAN+rVV10, mostly without a U, made every volume smaller than the measured one, by 6% on average. Its competing phases and elements may have used any of our builds. Put on one zero, their energies agreed within 0.13 meV per atom in nine of ten, but about one magnetic run in fifty ended in another state."}, "notes": ["A learned potential took the relaxation's first steps, and DFT finished it. No distortion of lower symmetry was looked for, except any that an order of spins or orbitals brings, so the crystal may be unstable against one.", "The values with spin–orbit coupling rest on a further run, with no atom moved. All the others leave it out.", "The hull is built from a list of measured and predicted phases of these elements, in the same method. Most of those were relaxed by a learned potential and then loosely by DFT, which in a few left the potential's cell as it was.", "A label such as Ge1 counts that element's sites, in the structure's order.", "The gap of a halide in r²SCAN+rVV10 is typically 25 to 35% too narrow, by our tests."], "caution": "Some of these results are doubtful; see the notes after them.", "structure": {"cell": {"a": 5.506, "b": 5.641, "c": 7.128, "alpha": 69.27, "beta": 80.82, "gamma": 92.34}, "sites": [["Hg", "2i", 0.4124, 0.5965, 0.3385], ["Ge", "1a", 0, 0, 0], ["Ge", "1b", 0, 0, 0.5], ["F", "2i", -0.0138, 0.3324, 0.3896], ["F", "2i", 0.1143, 1.0483, 0.7242], ["F", "2i", 0.2427, 0.7961, 0.0646], ["F", "2i", 0.2033, 0.2633, 0.9669], ["F", "2i", 0.3087, 0.0401, 0.3724]], "relaxed_in": "r²SCAN+rVV10", "before_relaxation": {"source": "a guess, made by putting other elements into another crystal's structure, and relaxing or resizing it with learned potentials", "space_group": "P-1", "cell": {"a": 5.817, "b": 6.212, "c": 7.108, "alpha": 68.59, "beta": 79.85, "gamma": 89.13}, "sites": [["Hg", "2i", 0.3818, 0.6069, 0.3636], ["Ge", "1a", 0, 0, 0], ["Ge", "1b", 0, 0, 0.5], ["F", "2i", 0.0132, 0.3036, 0.4387], ["F", "2i", 0.1061, 0.9553, 0.7498], ["F", "2i", 0.1605, 0.7536, 0.1241], ["F", "2i", 0.2475, 0.1831, 0.9453], ["F", "2i", 0.2932, 0.0141, 0.3775]]}}, "values": {"formation_energy_eV_per_atom": -2.296, "energy_above_hull_meV_per_atom": 0, "cohesive_energy_eV_per_atom": 3.62, "band_gap_eV": 2.92, "gap_is_direct": false, "least_direct_gap_eV": 3.4, "density_g_per_cm3": 6.02, "volume_Å3_per_atom": 14.52, "magnetic_order": "none", "formation_energy_with_spin_orbit_eV_per_atom": -2.287, "band_gap_with_spin_orbit_eV": 2.89, "least_direct_gap_with_spin_orbit_eV": 3.38, "dimensions_of_bonding": 2, "is_polar": false, "nearest_neighbours_Å": {"Ge–F": 1.75, "Hg–F": 2.25}, "neighbours": {"Hg": "4 F (1 at 2.25 and 3 at 2.63 to 2.67 Å) and 1 Hg at 2.54 Å [HgF₄, all to one side, with angles of 73 to 131°; 1 more F at 2.83 Å]", "Ge1 and Ge2": "6 F at 1.75 to 1.91 Å [GeF₆ octahedron]", "F1, F4 and F5": "1 Ge at 1.75 to 1.77 Å and 1 Hg at 2.63 to 2.67 Å (Ge–F–Hg 108 to 119°)", "F2": "2 Ge at 1.88 and 1.91 Å (140° apart)", "F3": "1 Ge at 1.81 Å and 1 Hg at 2.25 Å (Ge–F–Hg 139°)"}, "shortest_distances_of_other_pairs_Å": {"Ge–Ge": 3.56, "Hg–Ge": 3.62}, "lowest_mixture_of_other_formulas": [{"formula": "Hg2GeF6", "space_group": "P-1", "share_of_atoms": 0.643, "formation_energy_eV_per_atom": -2.133, "structure_is_by_analogy": true}, {"formula": "GeF4", "space_group": "Cmce", "share_of_atoms": 0.357, "formation_energy_eV_per_atom": -2.577, "structure_is_from": "our own calculations"}], "energy_above_that_mixture_meV_per_atom": -4}, "notes_on_the_results": {"notes": ["The crystal's relaxation moved far from the starting structure.", "Through its 4 F, Hg shares corners with 4 Ge. Through its 6 F, each Ge shares corners with 4 Hg and 2 Ge (Ge–F–Ge 140°).", "The strongest bonds, judged by their lengths, form layers, and the shortest contact between those is Hg–F at 2.63 Å.", "The formation energy is relative to solid Hg, diamond Ge and F₂ molecules.", "The GeF₄ in the mixture lies 25 meV per atom below a measured form, which is in space group I-43m (COD 1530188).", "No moments survive from a start with parallel spins.", "The band gap is indirect, from the zone-boundary point k = (0.5, 0.5, 0.5) to the zone-boundary point k = (0, 0, 0.5). The least direct gap lies at the zone-boundary point k = (0.5, 0, 0.5). Here k is in the reciprocal axes of the conventional cell."]}, "run_times": {"relaxation_and_ground_state": ["The learned potential PET-MAD, first guess at the structure, which DFT may not use (14 atoms): 10 s on 4 vCPUs (AMD EPYC).", "r²SCAN+rVV10 single point (14 atoms, 48 k-points, spin-polarised): 8 s on 16 vCPUs (Intel Xeon).", "r²SCAN+rVV10 single point (14 atoms, 36 k-points): 5 s on 4 vCPUs (AMD EPYC).", "r²SCAN+rVV10 relaxation, 3 runs (14 atoms): from 7 s (48 k-points, 2 steps) to 27 s (48 k-points, 13 steps) on 16 vCPUs (Intel Xeon), summing to 52 s.", "r²SCAN+rVV10 single point with band energies, 2 runs (14 atoms, 48 k-points): 8 s (bands at 74 k-points) and 18 s (bands at 191 k-points) on 16 vCPUs (Intel Xeon).", "r²SCAN+rVV10 single point with band energies (14 atoms, 48 k-points, bands at 15 k-points): 8 s on 4 vCPUs (AMD EPYC).", "r²SCAN+rVV10+SOC single point with band energies (14 atoms, 36 k-points, bands at 14 k-points): 10 s on 16 vCPUs (Intel Xeon).", "Together these used 27 vCPU-minutes."]}}